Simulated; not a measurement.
{"formula": "GdCd4O(BO3)3", "space_group": "Cm", "property": "magnetic ordering temperature, exchange couplings and magnons", "method": {"name": "r²SCAN fit to collinear orders' energies, with a classical Monte Carlo", "program": "The DFT code and UppASD 6.0.2", "known_error": "Our tests had too few crystals with such spins to give its error."}, "notes": ["The couplings are from the energies of collinear orders, with the relaxed crystal held. 10 runs were made, in cells of up to 36 atoms. The k-meshes have 24 to 36 points.", "The Curie–Weiss temperature is much rougher than an ordering temperature, and can have the wrong sign where couplings compete.", "A coupling's neighbours are the number of such pairs that an atom of its first site has, on average.", "The model lacks the coupling between spins two steps apart along a row of neighbours that repeats every 3.53 Å. Where other fits of ours had such a coupling, it made 23 of 149 otherwise stable orders unstable, so a spiral isn't ruled out for the crystal.", "With the same couplings, quantum spins S would have mean-field and Curie–Weiss temperatures (S + 1)/S times as large as these classical ones.", "The model leaves out the spins' dipolar energy, which matters where they order at a few kelvin.", "The remaining notes are on the crystal's structure and ground state.", "The gap in r²SCAN is typically 20 to 30% too narrow, by our tests.", "r²SCAN can choose the wrong magnetic order, or give one to a crystal that really has none."], "caution": "Some of these results are doubtful; see the notes after them.", "structure": {"cell": {"a": 7.934, "b": 15.711, "c": 3.528, "beta": 100.12}, "sites": [["Gd", "2a", 0.0018, 0, -0.0058], ["Cd", "4b", 0.1435, 0.3874, 0.336], ["Cd", "4b", 0.2677, 0.1842, 0.6394], ["B", "2a", 0.3752, 0, 0.7082], ["B", "4b", 0.4579, 0.3036, 0.091], ["O", "2a", 0.2011, 0, 0.5849], ["O", "2a", 0.8224, 0, 0.4209], ["O", "4b", 0.0968, 0.1435, 0.0736], ["O", "4b", 0.298, 0.3255, 0.8963], ["O", "4b", 0.4614, 0.0764, 0.7691], ["O", "4b", 0.4797, 0.232, 0.3158]], "relaxed_in": "r²SCAN", "starting_structure": "a measured one from the Crystallography Open Database"}, "values": {"neel_temperature_K": null, "mean_field_temperature_K": 8.6, "curie_weiss_temperature_K": -8.6, "model_keeps_the_order": true, "magnon_bandwidth_meV": 0.64, "fastest_magnon_speed_km_per_s": 0.34, "mean_spins_with_what_they_induce_μB": {"Gd": 7.0}, "chief_couplings": [{"pair": "Gd–Gd", "distance_Å": 3.53, "neighbours": 2, "spins": "opposed", "J_meV": -1.11}]}, "ground_state": {"method": "r²SCAN", "program": "dft", "energy_above_hull_meV_per_atom": 6, "magnetic_order": "antiferromagnetic"}, "notes_on_the_results": {"notes": ["They are fitted to E = −Σ J e·e over pairs of unit vectors, so a positive J favours parallel spins. There are 3 couplings, out to 8.8 Å, which take in those of longer bonds. Of the couplings, 2 are too small to tell from none, and taken as none. The fit has no separate term for one bond within that reach. The fit misses the energies by 0.00 meV per spin, where those energies span 2.2 meV per spin.", "All of one atom's couplings add up to: Gd +2.22 meV. In such a sum each counts as positive where it favours this order. In the model, parallel spins lie 2.2 meV per spin above this order, with the structure held.", "In the model this order is stable against every small turn, so no spiral, canting or other order lies lower.", "In a classical Monte Carlo (UppASD) it orders at 0.28 K, against 8.6 K in mean field. Its couplings of over a twentieth of the strongest join the spins only into chains. The Monte Carlo's figure then rests on what little holds the order together, and on the shape of the sample that was simulated, so it isn't given as a value. Whether and where the real crystal orders would also depend on quantum fluctuations and on the anisotropy, which is left out.", "The magnons are from linear spin-wave theory without anisotropy. The long waves' speed in the slowest direction couldn't be settled."]}, "run_times": {"this_property": ["r²SCAN single point, 10 runs (36 atoms, spin-polarised): from 18 s (24 k-points) to 32 s (36 k-points) on 16 vCPUs (AMD EPYC), summing to 4.0 min.", "UppASD, classical Heisenberg Monte Carlo temperature scan with the model's ground state and spin waves (2 spins and 2 couplings per cell, supercells of some thousands of spins): 27 s on 16 vCPUs (AMD EPYC).", "Together these used 71 vCPU-minutes."]}}